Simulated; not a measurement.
{"formula": "Pt5AgSi", "space_group": "P4/mmm", "property": "electron–phonon coupling and superconductivity", "method": {"name": "Harmonic phonons and their coupling to the electrons by linear response in r²SCAN, without spin–orbit coupling, and then the isotropic Eliashberg equations, with an assumed μ* of 0.13, the conventional value (arXiv:cond-mat/9604124), which we take at the phonons' root mean square energy", "program": "dft", "known_error": "In our tests on 39 superconductors it gave 0.3 to 5.5 times the measured transition temperature, and typically 1.3 times, on 20 its λ was typically 1.5 times the value inferred from experiment, and a few metals that hardly superconduct, or don't, got transitions of up to 12 K."}, "notes": ["The mesh of phonons stands for a supercell 12 Å wide. The electrons' smearing of 0.4 eV, with which the phonons were calculated, can hide a weak charge-density wave. For the sums over the Fermi surface, the phonons and their coupling were interpolated onto a much denser mesh.", "With an eighth of the points on the mesh for the Fermi surface, λ comes out within 1%, and the transition within 0.1 K. The full mesh's density of states is within 3% of the converged one. The phonons' own mesh wasn't refined. At q = (0.5, 0, 0), q = (0.5, 0, 0.5), q = (0.5, 0.5, 0) and q = (0.5, 0.5, 0.5) in the reciprocal axes of the cell that is given, where a distortion would double the primitive cell, the phonons are merely interpolated, so an instability there could be missed.", "Spin–orbit coupling is left out, which may matter with Pt.", "Our own script gets the gap at 0 K, which is Δ and not 2Δ, from the isotropic transition by Mitrović's fit, the coherence length from that gap, and the penetration depth from λ and the plasma energy, as means over directions for a crystal without defects."], "caution": "Some of these results are doubtful; see the notes after them.", "structure": {"cell": {"a": 3.925, "c": 7.103}, "sites": [["Pt", "1a", 0, 0, 0], ["Pt", "4i", 0, 0.5, 0.2958], ["Ag", "1c", 0.5, 0.5, 0], ["Si", "1b", 0, 0, 0.5]], "relaxed_in": "r²SCAN", "starting_structure": "a calculated one from the Materials Project"}, "values": {"electron_phonon_coupling_lambda": 0.43, "lambda_by_the_element_that_moves": {"Pt": 0.37, "Ag": 0.03, "Si": 0.02}, "three_lowest_branches_share_of_lambda_percent": 29, "most_strongly_coupled_share_of_the_zone_that_gives_half_of_lambda_percent": 48, "superconducting_temperature_K": 0.34, "superconducting_temperature_at_other_mu_star_K": {"0.10": 0.7, "0.16": 0.14}, "superconducting_temperature_anisotropic_K": 0.42, "superconducting_temperature_by_mcmillans_formula_K": 0.38, "superconducting_temperature_by_allen_and_dynes_formula_K": 0.39, "superconducting_gap_meV": 0.052, "london_penetration_depth_nm": 39, "coherence_length_nm": 1600, "sommerfeld_coefficient_with_phonon_enhancement_mJ_per_K2_per_mol_of_formula_units": 17, "states_of_both_spins_at_fermi_level_per_eV_per_atom": 0.7, "plasma_energy_eV": 6.1, "root_mean_square_fermi_speed_1e6_m_per_s": 0.56, "coupling_weighted_logarithmic_mean_phonon_energy_meV": 11, "coupling_weighted_root_mean_square_phonon_energy_meV": 14, "lambda_times_mean_square_phonon_energy_meV2": 84, "phonon_energy_below_which_half_of_lambda_lies_meV": 10, "highest_phonon_energy_meV": 47}, "ground_state": {"method": "r²SCAN", "program": "dft", "energy_above_hull_meV_per_atom": 52, "magnetic_order": "none"}, "notes_on_the_results": {"notes": ["The anisotropic transition temperature is from equations that let the gap vary over the Fermi surface, and follow the density of states away from the Fermi level. At a quarter of that temperature, the middle 90% of the states at the Fermi level have gaps of 0.038 to 0.077 meV, a spread of 66% of their mean. With a transition under 1 K, that spread is unsure, and isn't among the values."]}, "run_times": {"this_property": ["r²SCAN single point, 2 runs (7 atoms): 7 s (96 k-points) and 17 s (810 k-points) on 4 vCPUs (AMD EPYC).", "r²SCAN relaxation (7 atoms, 384 k-points, 4 steps): 14 s on 4 vCPUs (AMD EPYC).", "r²SCAN DFPT electron–phonon coupling with its ground state, Boltzmann resistivity and Eliashberg equations (7 atoms, 486 k-points, 18-point q-mesh, 9,216-point fine k- and q-mesh): 7.1 min on 60 vCPUs (Intel Xeon).", "Together these used 7.1 vCPU-hours."]}}